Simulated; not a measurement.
{"formula": "Ba2NiBr6", "space_group": "P2_1/c", "property": "magnetic ground state among collinear orders", "method": {"name": "r²SCAN+U+rVV10 (U = 2.4 eV on Ni)", "program": "dft", "known_error": "On oxides and halides with a U in our tests, it told rightly whether a magnet has a net moment or is an antiferromagnet in 158 of 184, missed measured ordered moments by 0.3 μB on average, and gave an order to 10 of 11 that really have none. Its competing phases and elements may have used any of our builds. Put on one zero, their energies agreed within 0.13 meV per atom in nine of ten, but about one magnetic run in fifty ended in another state."}, "notes": ["The moments are spins alone, and a site's is that within a sphere whose radius is about 0.4 of its atom's shortest bond.", "A label such as Br1 counts that element's sites, in the structure's order.", "In our tests on five chlorides and bromides, the gap in r²SCAN with a U was up to 1.5 eV too narrow."], "caution": "Some of these results are doubtful; see the notes after them.", "values": {"magnetic_order": "antiferromagnetic", "kind_of_order_is_decided_in_this_method": true, "net_moment_μB_per_formula_unit": 0.0, "site_moments_μB": {"Ni": [1.64, -1.64], "Br1": [0.04, -0.04], "Br2": [0.04, -0.04], "Br3": [0.04, -0.04]}, "list_of_orders": [{"order": "the ground state's order (spins opposed in none of the Ni–Ni pairs at 6.92 Å and all at 7.25 Å)", "energy_meV_per_magnetic_atom": -2.0}, {"order": "spins opposed in all of the Ni–Ni pairs at 6.92 Å and all at 7.25 Å", "energy_meV_per_magnetic_atom": -1.3}, {"order": "spins opposed in all of the Ni–Ni pairs at 6.92 Å and half at 7.25 Å", "energy_meV_per_magnetic_atom": -1.1}, {"order": "spins opposed in none of the Ni–Ni pairs at 6.92 Å and half at 7.25 Å", "energy_meV_per_magnetic_atom": -1.0}, {"order": "parallel spins", "energy_meV_per_magnetic_atom": 0}]}, "structure": {"cell": {"a": 6.919, "b": 7.962, "c": 12.122, "beta": 123.86}, "sites": [["Ba", "4e", 0.2839, 0.0967, 0.744], ["Ni", "2a", 0, 0, 0], ["Br", "4e", 0.1679, 0.0101, 0.2472], ["Br", "4e", 0.2138, 0.7109, 0.0407], ["Br", "4e", 0.3493, 0.1713, 0.0396]], "relaxed_in": "r²SCAN+U+rVV10 (U = 2.4 eV on Ni)", "starting_structure": "a calculated one from the Alexandria database"}, "ground_state": {"method": "r²SCAN+U+rVV10", "program": "dft", "energy_above_hull_meV_per_atom": 16}, "notes_on_the_results": {"notes": ["By their coarse meshes of k-points, the list's energies can be several meV off.", "Spins are parallel out to 6.92 Å, and opposed in all of the Ni–Ni pairs at 7.25 Å and in all at 7.33 Å. The spins form alternating (001) layers, 5.0 Å apart. With its spins parallel, the net moment is 2.00 μB per formula unit, which counts the spin outside the spheres too.", "This is the lowest state found from seven collinear starts. The list's distances and energies, per Ni, are from rougher runs with fewer k-points, on the structure relaxed from parallel spins. With the full k-points, and relaxed only where that promised a gain, this state lies 1.9 meV per Ni below parallel spins. Relaxing this order promised next to no gain, so its structure is the one to which the parallel start relaxed. The list leaves out further states, from −0.8 up."]}}